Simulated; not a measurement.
{"formula": "Zr6O11", "space_group": "Pmm2", "property": "Seebeck coefficient against doping and temperature", "of": {"carriers": "electrons"}, "method": {"name": "Boltzmann equation at a constant relaxation time, on HSE06's bands with spin–orbit coupling, as our own script fitted them to its levels and r²SCAN's", "program": "The DFT code and BoltzTraP2 26.3.1", "known_error": "In our tests on 16 doped crystals with gaps under 1 eV in r²SCAN, it missed 66 measured coefficients by 20 μV/K in the median, and nine in ten by under 70. Our checks add no k-points between the lines that a note describes, so a value can occasionally be off by several times what they show, above all where many bands cross near an edge, as in a supercell."}, "notes": ["Each mass is that of one parabolic band with as many electrons and the same conductivity or Seebeck coefficient. Those are of the electrons alone, and count the undoped crystal's own among them.", "While one sign of carrier conducts, the coefficient depends on how the relaxation time changes with energy, and not on its length. The second set of values has scattering in proportion to the density of states, which in doped crystals missed measurements by more, nearly always falling short, and sometimes had the wrong sign.", "The highest power factor is sought among the dopings of 10¹⁷ to 10²¹ per cm³ that give the coefficient the carriers' own sign, and leave the Fermi level within 0.5 eV of the gap.", "Doping only moves the Fermi level in the static crystal's bands, which is crude at 10²¹ per cm³. Phonon drag and polarons are left out, and whether the crystal can be so doped or so heated isn't calculated."], "caution": "Some of these results are doubtful; see the notes after them.", "structure": {"cell": {"a": 3.587, "b": 3.604, "c": 15.612}, "sites": [["Zr", "1a", 0, 0, 0], ["Zr", "1a", 0, 0, 0.3313], ["Zr", "1a", 0, 0, 0.6645], ["Zr", "1d", 0.5, 0.5, 0.1665], ["Zr", "1d", 0.5, 0.5, 0.4969], ["Zr", "1d", 0.5, 0.5, 0.8319], ["O", "1b", 0, 0.5, 0.0655], ["O", "1b", 0, 0.5, 0.2337], ["O", "1b", 0, 0.5, 0.3972], ["O", "1b", 0, 0.5, 0.5641], ["O", "1b", 0, 0.5, 0.7311], ["O", "1b", 0, 0.5, 0.8984], ["O", "1c", 0.5, 0, 0.1046], ["O", "1c", 0.5, 0, 0.4311], ["O", "1c", 0.5, 0, 0.5989], ["O", "1c", 0.5, 0, 0.7669], ["O", "1c", 0.5, 0, 0.9351]], "relaxed_in": "r²SCAN", "starting_structure": "a calculated one from the Alexandria database"}, "values": {"net_doping_per_cm3": [1e+18, 1e+19, 1e+20, 1e+21], "seebeck_coefficient_microvolt_per_K": {"300 K": [-589, -391, -198, -41], "600 K": [-657, -459, -262, -78], "900 K": [-621, -495, -298, -107]}, "seebeck_coefficient_with_scattering_by_density_of_states_microvolt_per_K": {"300 K": [-554, -356, -169, -55], "600 K": [-642, -444, -250, -82], "900 K": [-568, -485, -290, -99]}, "seebeck_coefficient_by_axis_microvolt_per_K": {"a": {"300 K": [-599, -401, -209, -48], "600 K": [-670, -472, -274, -84], "900 K": [-612, -505, -308, -112]}, "b": {"300 K": [-581, -383, -189, -32], "600 K": [-645, -447, -249, -69], "900 K": [-632, -484, -286, -101]}, "c": {"300 K": [null, null, null, null], "600 K": [null, null, null, null], "900 K": [null, null, null, null]}}, "conductivity_over_relaxation_time_1e18_per_ohm_m_s": {"300 K": [0.017, 0.17, 1.6, 12], "600 K": [0.015, 0.15, 1.4, 12], "900 K": [0.014, 0.13, 1.3, 11]}, "conductivity_over_relaxation_time_by_axis_1e18_per_ohm_m_s": {"a": {"300 K": [0.023, 0.23, 2.2, 21], "600 K": [0.022, 0.22, 2.1, 20], "900 K": [0.023, 0.21, 2.1, 20]}, "b": {"300 K": [0.028, 0.27, 2.6, 16], "600 K": [0.022, 0.22, 2.1, 16], "900 K": [0.02, 0.19, 1.8, 15]}, "c": {"300 K": [null, null, null, null], "600 K": [null, null, null, null], "900 K": [null, null, null, null]}}, "undoped_seebeck_coefficient_microvolt_per_K": {"600 K": 48, "900 K": 24}, "undoped_seebeck_coefficient_with_scattering_by_density_of_states_microvolt_per_K": {"600 K": 360, "900 K": 218}, "undoped_seebeck_coefficient_by_axis_microvolt_per_K": {"a": {"600 K": 242, "900 K": 118}, "b": {"600 K": -259, "900 K": -121}, "c": {"600 K": null, "900 K": null}}, "undoped_conductivity_over_relaxation_time_1e18_per_ohm_m_s": {"600 K": 9.7e-05, "900 K": 0.0059}, "undoped_conductivity_over_relaxation_time_by_axis_1e18_per_ohm_m_s": {"a": {"600 K": 0.00018, "900 K": 0.011}, "b": {"600 K": 0.00011, "900 K": 0.0069}, "c": {"600 K": null, "900 K": null}}, "undoped_carriers_of_each_sign_per_cm3": {"600 K": 3100000000000000.0, "900 K": 2.1e+17}, "fermi_level_above_the_conduction_band_bottom_eV": {"300 K": [-0.12, -0.06, 0.01, 0.16], "600 K": [-0.29, -0.17, -0.04, 0.16], "900 K": [-0.47, -0.29, -0.11, 0.15]}, "conductivity_mass_in_electron_masses": {"300 K": [1.7, 1.7, 1.7, 2.3], "600 K": [1.9, 1.9, 2.0, 2.4], "900 K": [2.1, 2.1, 2.2, 2.5]}, "seebeck_mass_in_electron_masses": {"300 K": [2.1, 2.1, 2.0, 1.4], "600 K": [1.8, 1.8, 1.7, 1.3], "900 K": [1.6, 1.6, 1.5, 1.3]}, "highest_power_factor_over_relaxation_time_1e10_W_per_m_K2_s": {"300 K": 6.6, "600 K": 12, "900 K": 16}, "doping_at_that_power_factor_per_cm3": {"300 K": 2e+20, "600 K": 3e+20, "900 K": 4e+20}, "seebeck_coefficient_at_that_power_factor_microvolt_per_K": {"300 K": -165, "600 K": -175, "900 K": -178}, "gap_of_these_bands_eV": 1.15}, "ground_state": {"method": "r²SCAN", "program": "dft", "energy_above_hull_meV_per_atom": 82, "magnetic_order": "none"}, "notes_on_the_results": {"notes": ["The bands are r²SCAN's, corrected by a fit to HSE06's own levels at 42 k-points. Near the edges the fit misses a point that is left out of it by about 4 meV, on average.", "The bands have a gap of 1.15 eV, against a gap of 0.68 eV in r²SCAN with spin–orbit coupling.", "The sums count the calculated bands' states within 1.2 eV of the band edges, with BoltzTraP2's limit on the Fermi function's argument (fd._FD_XMAX) set to 60. For the second set, our script finds the mean squared velocity at each energy in bins of 0.005 meV, on up to eight randomly shifted k-meshes.", "BoltzTraP2 interpolated the bands from 540 k-points that symmetry leaves distinct, and misses further points near the edges by about 1 meV. The crystal's lattice planes lie up to 15.6 Å apart, so each k-point near a band edge was put on a line of 16 across the zone, at right angles to those planes. As a check, the sums were repeated with lines of half as many, and with a Fourier series that is smoother from one line to the next, each time with other random shifts. That changes the given tables of Seebeck coefficients and conductivities by 5% or less, with a coefficient's size taken as at least 86 μV/K and at most 500. Any that it changes by over 5%, or doesn't give, is null, as is an axis's coefficient wherever its conductivity is. So is any mass or power factor that rests on one, or itself changes by over 10%, or whose best doping isn't settled. The values along an axis are null wherever it conducts under 2% as well as the best, since the fit's errors of a few meV can exceed the bands' own dispersion along it.", "The undoped crystal's own electrons and holes change the coefficient by 10 μV/K or more up to 10¹⁸ per cm³ at 900 K, and the second set's often at heavier doping and lower temperature too. Those values hang on the gap, and on giving electrons and holes the same relaxation time.", "The undoped values hang on the gap, and the coefficient above all on the assumption that electrons and holes have the same relaxation time. At 600 K they hold only for a perfect crystal, since a real one's defects can outnumber so few carriers. At 300 K so few carriers cross the gap that they aren't given.", "The values without an axis are for grains of all orientations side by side. It can conduct under 5% as well along c as it does at best, so the coefficient there is of little use, and a few carriers of the other sign can set it.", "The remaining notes are on the crystal's structure and ground state.", "Learned potentials relaxed some other structures of this formula and put them higher, and DFT didn't calculate them, so one may still be lower.", "At its size, the gap in r²SCAN is typically 20 to 40% too narrow, by our tests, and can be under half the real one."]}, "run_times": {"this_property": ["r²SCAN+SOC single point with band energies, 10 runs (17 atoms, 98 k-points): from 27 s (bands at 11 k-points) to 2.1 min (bands at 82 k-points) on 16 vCPUs, summing to 12 min.", "Gaussian-process model of a hybrid's correction to the bands, 3 runs: 1 s each on 4 vCPUs (AMD EPYC), summing to 3 s.", "HSE06+SOC single point with band energies, 3 runs (17 atoms, 30 k-points, light settings): from 2.9 min (bands at 12 k-points) to 6.2 min (bands at 9 k-points) on 16 vCPUs, summing to 12 min.", "BoltzTraP2, band interpolation and Boltzmann transport, 3 runs (17 atoms, 16 bands): from 17 s (299 irreducible k-points) to 37 s (540 irreducible k-points) on 4 vCPUs (AMD EPYC), summing to 87 s.", "Together these used 6.6 vCPU-hours."]}}